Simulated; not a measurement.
{"formula": "Y2SCl4", "space_group": "C2/c", "property": "band gap", "method": {"name": "HSE06, without phonons or spin–orbit coupling, but for the values that name the coupling", "program": "dft", "known_error": "In our tests on crystals other than halides to which it gave 4 to 6 eV, HSE06 missed 14 measured band gaps by 0.4 eV on average, nearly always too narrow, and 28 edges of absorption by as much, either way."}, "notes": ["Coordinates of k are in the reciprocal axes of the conventional cell."], "structure": {"cell": {"a": 15.289, "b": 6.304, "c": 6.85, "beta": 98.04}, "sites": [["Y", "8f", 0.1081, 0.2035, 0.0775], ["S", "4e", 0, 0.9375, 0.25], ["Cl", "8f", 0.0916, 0.4043, 0.4192], ["Cl", "8f", 0.2177, 0.0813, 0.8186]], "relaxed_in": "r²SCAN", "starting_structure": "a calculated one from the Open Quantum Materials Database"}, "values": {"band_gap_eV": 4.59, "gap_type": "direct", "valence_top_at": "zone-boundary point k = (1, 0, 0)", "conduction_bottom_at": "zone-boundary point k = (1, 0, 0)", "least_direct_gap_eV": 4.59, "band_gap_with_spin_orbit_eV": 4.58}, "ground_state": {"method": "r²SCAN", "program": "dft", "energy_above_hull_meV_per_atom": 11, "band_gap_eV": 3.91, "magnetic_order": "none"}, "notes_on_the_results": {"notes": ["The conduction bands are as low at a point near k = (0.8, 0, 0.2), to within 0.01 eV.", "The gap with spin–orbit coupling is HSE06's, less the 0.01 eV that the coupling takes from the gap in r²SCAN on this structure."]}, "run_times": {"this_property": ["HSE06 single point with band energies (14 atoms, 18 k-points, bands at 7 k-points): 28 s on 16 vCPUs (Intel Xeon).", "r²SCAN+SOC single point with band energies (14 atoms, 36 k-points, with a search for the band edges over many further k-points): 16 s on 16 vCPUs (Intel Xeon).", "Together these used 12 vCPU-minutes.", "Of these, the runs added for a study of the band edges with spin–orbit coupling (methods run: r²SCAN+SOC) used 4.3 vCPU-minutes.", "A calculation may also rest on runs that weren't added for it."]}}